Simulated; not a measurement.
{"formula": "SrCe2PN5", "space_group": "I4/mcm", "property": "electric field gradients and quadrupole couplings", "method": {"name": "r²SCAN", "program": "dft", "known_error": "In our tests on 74 crystals, 83 quadrupole couplings of various elements lay typically 10% from the measured ones, and within 25% four times in five, though small ones can be far off."}, "notes": ["The gradients are for atoms at rest. Vzz is the tensor's principal value of largest size. A coupling is the size of eQVzz/h, for the isotope's tabulated quadrupole moment Q (Stone, IAEA, INDC(NDS)-0833, 2021). A site's number counts its element's sites in the structure's order.", "Spin–orbit coupling is left out, which can move the gradients at and beside Ce. In our tests it moved some heavy elements' by next to nothing, and Bi's in Bi₂Se₃ by over half."], "caution": "Some of these results are doubtful; see the notes after them.", "values": {"sites": {"Sr": {"Vzz_1e21_V_per_m2": -5.22, "asymmetry": 0.0, "isotope": "87Sr", "quadrupole_coupling_size_MHz": 38.5, "highest_NQR_line_MHz": 6.42}, "Ce": {"Vzz_1e21_V_per_m2": null}, "P": {"Vzz_1e21_V_per_m2": -1.55, "asymmetry": 0.0}, "N1": {"Vzz_1e21_V_per_m2": -0.29, "asymmetry": 0.0, "Vzz_axis": "along c (towards a neighbouring Sr)", "isotope": "14N", "quadrupole_coupling_size_MHz": 0.142, "highest_NQR_line_MHz": 0.107}, "N2": {"Vzz_1e21_V_per_m2": 1.85, "asymmetry": 0.75, "Vzz_axis": "at 22° to its shortest bond (to P)", "isotope": "14N", "quadrupole_coupling_size_MHz": 0.912, "highest_NQR_line_MHz": 0.855}}}, "structure": {"cell": {"a": 6.705, "c": 10.71}, "sites": [["Sr", "4a", 0, 0, 0.25], ["Ce", "8h", 0.1874, 0.6874, 0], ["P", "4b", 0, 0.5, 0.25], ["N", "4c", 0, 0, 0], ["N", "16l", 0.1323, 0.6323, 0.351]], "relaxed_in": "r²SCAN", "starting_structure": "a calculated one from the Alexandria database"}, "ground_state": {"method": "r²SCAN", "program": "dft", "energy_above_hull_meV_per_atom": 0, "magnetic_order": "none"}, "notes_on_the_results": {"notes": ["In 10²¹ V/m², Vzz comes out as +9.51 (asymmetry 0.92) at Ce. That isn't given as a value, since the f shell may be partly filled, and this calculation can't be relied on for which of its orbitals are filled.", "By Löwdin's projections, N1's p orbital along the axis of Vzz holds 1.39 electrons, and the two across it 1.31 each on average; N2's p orbital along the axis of Vzz holds 1.33 electrons, and the two across it 1.45 each on average. These counts move charge from anions to cations, so they compare only between sites with like neighbours, and to about 0.03 electron. In our tests an imbalance of under 0.2 electron followed the gradient poorly.", "Where the asymmetry is near 1, Vzz's sign and axis say little.", "The remaining notes are on the crystal's structure and ground state.", "At its size, the gap in r²SCAN is typically 20 to 40% too narrow, by our tests, and can be under half the real one."]}, "run_times": {"this_property": ["r²SCAN single point with electric field gradients (18 atoms, 200 k-points): 25 s on 4 vCPUs (AMD EPYC).", "r²SCAN single point (18 atoms, 200 k-points): 26 s on 4 vCPUs (AMD EPYC).", "Together these used 3.4 vCPU-minutes."]}}